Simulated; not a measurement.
{"formula": "CsK2ReO4", "space_group": "I-4", "property": "effective masses", "method": {"name": "r²SCAN without spin–orbit coupling or phonons, as the bare bands' conductivity masses, averaged over each edge's carriers at 300 K", "program": "The DFT code and BoltzTraP2 26.3.1"}, "notes": ["A carrier's mass is the harmonic mean over directions.", "The distance to the next band is the least at one k-point, among the states within 0.1 eV of the edge.", "Spin–orbit coupling on its heavy atoms can change the masses markedly.", "Values are capped at 50 mₑ. A heavier mass is only rough, and the interpolation's noise can make it far too light.", "Coordinates of k are in the reciprocal axes of the conventional cell.", "The remaining notes are on the crystal's structure and ground state.", "The gap in r²SCAN is typically 20 to 30% too narrow, by our tests."], "caution": "Some of these results are doubtful; see the notes after them.", "values": {"electron_mass_mₑ": 4.1, "electron_masses_by_direction_mₑ": {"in the ab plane": 2.8, "along c": "over 50"}, "electron_density_of_states_mass_mₑ": 14, "effective_density_of_conduction_states_at_300_K_per_cm3": 1.2e+21, "conduction_bottom_at": "zone-boundary point k = (0.5, 0, 0.5)", "distance_to_the_next_conduction_band_eV": 0.05, "hole_mass_mₑ": 9.6, "hole_masses_by_direction_mₑ": {"in the ab plane": 8.3, "along c": 14}, "hole_density_of_states_mass_mₑ": 12, "effective_density_of_valence_states_at_300_K_per_cm3": 1e+21, "valence_top_at": "zone-boundary point k = (0.5, 0.5, 0.5)", "distance_to_the_next_valence_band_eV": 1.39}, "structure": {"cell": {"a": 6.317, "c": 8.345}, "sites": [["Cs", "2a", 0, 0, 0], ["K", "2b", 0, 0, 0.5], ["K", "2c", 0, 0.5, 0.25], ["Re", "2d", 0, 0.5, 0.75], ["O", "8g", 0.1766, 0.2821, 0.7004]], "relaxed_in": "r²SCAN", "starting_structure": "a calculated one from the Alexandria database"}, "ground_state": {"method": "r²SCAN", "program": "dft", "energy_above_hull_meV_per_atom": 28, "magnetic_order": "none"}, "notes_on_the_results": {"notes": ["Electrons, whose edge lies at the zone-boundary point k = (0.5, 0, 0.5): 2.76 mₑ in the ab plane and 79 along c, with a harmonic mean of 4.07. Their density-of-states mass, with all bands and valleys, is 13.5 mₑ. At the edge's own wavevector, the next band lies 0.26 eV higher. Among the states within 0.1 eV of the edge, that vertical distance falls to about 0.05 eV."], "on_the_method": {"known_error": "We have no test on bands as narrow as its electrons' and holes', whose masses depend strongly on the functional, and whose real carriers often hop as small polarons."}}, "run_times": {"this_property": ["r²SCAN single point with band energies, 2 runs (8 atoms, 4×4×4 k-mesh): 6 s (bands at 84 k-points) and 7 s (bands at 52 k-points) on 4 vCPUs (AMD EPYC).", "r²SCAN single point with band energies, 3 runs (8 atoms, 4×4×4 k-mesh): from 5 s (bands at 293 k-points) to 7 s (bands at 320 k-points) on 16 vCPUs (AMD EPYC), summing to 18 s.", "BoltzTraP2, band interpolation and Boltzmann transport (8 atoms, 4 bands, 389 irreducible k-points): 10 s on 4 vCPUs (Intel Xeon).", "Together these used 6.3 vCPU-minutes."]}}